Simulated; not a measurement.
{"material": "monolayer PdSe₂ on Re(0001)", "family": "contacts to monolayer semiconductors", "design": {"channel": "PdSe2", "contact": "Re", "face": null}, "system": "monolayer PdSe₂ on Re(0001)", "channel": "PdSe₂", "contact": "Re", "contact_structure": "hcp", "contact_face": "(0001)", "method": "One unstrained sheet on a slab of the contact, relaxed in r²SCAN+rVV10 by our DFT code, with 0.1 eV of Gaussian smearing, from a structure that the learned potential PET-MAD had chosen and relaxed. The free sheet's HSE06 band edges, with spin–orbit shifts from r²SCAN in VASP, are placed by the electrostatic potential at the sheet's innermost atoms. The values are the cells' weighted mean.", "check_against_measurements": {"summary": "Against published spectra of 18 monolayers on clean conductors (such as those of Bruix et al.), hole barriers were 0.20 eV off (root mean square, and 0.64 at worst), and the change from one channel to another 0.13 eV off, while three monolayer transistors' electron barriers (Xing et al. and Liu et al.) were 0.16 to 0.63 eV under the calculated ones. The change from one contact to another is much less sure: in those spectra it was 0.23 eV off, no better than predicting no change (0.20), and in devices, mostly of thicker flakes that were calculated as one sheet, it was 0.34 eV off against 0.42, a gain that rests on one laboratory's series, with only 5 of 14 large calculated changes measured at half their size or more. One more measured contact gave no result, as its relaxation didn't settle. A later comparison, with one spectrum each of MoSSe, WSSe, PtTe₂, phosphorene, arsenene and PbI₂ (such as that of Sakano et al.), was worse: their hole barriers were 0.38 eV off (0.73 for phosphorene), and a change of channel 0.41 eV, against 0.73 for predicting none. Beyond those, only the dichalcogenides of Mo and W, PtSe₂, InSe and GaSe were compared. The other properties, the metallic compounds and most of the other contacts weren't.", "properties": {"electron barrier": {"bar": "missed, with an error of 0.23 eV in a change of contact in spectra, against 0.20 for predicting no change, though it met the bar in devices and, over all the spectra, for a change of channel", "least_change_taken_as_resolved": "0.45 eV"}, "hole barrier": {"bar": "missed, with an error of 0.23 eV in a change of contact in spectra, against 0.20 for predicting no change, though it met the bar in devices and, over all the spectra, for a change of channel", "least_change_taken_as_resolved": "0.45 eV"}}, "failed": {"a barrier's change between two contacts, against spectra": "an error in a change of 0.23 eV, against a bar of 0.40 and 0.20 for predicting no change, though it beat that against devices"}}, "limits": "This is an ideal, clean and static contact to an undoped sheet, unlike a metal that is evaporated straight onto one. The free sheet's edges are moved rigidly, which leaves out the contact's screening of the gap and the mixing of their states. Barriers read from transistors can be far lower. Only pure Fe, Co and Ni have spin, and no charge density wave is looked for, though a contact's free top layer can relax into one. The sheet can shift one thin slab's work function by up to about 0.3 eV.", "caution": "Some of these results are doubtful; see the notes after them.", "definitions": "The electron barrier is the sheet's conduction edge less the Fermi level, and the hole barrier the Fermi level less its valence edge. The spacing is between the two facing planes of atoms. The work of separation parts the two without letting either relax.", "free_sheet": {"structure": "pentagonal", "lattice_A": [5.642, 5.847], "ionisation_energy_eV": 5.971, "electron_affinity_eV": 3.726}, "values": {"electron_barrier_eV": 1.306, "hole_barrier_eV": 0.939, "work_function_of_slab_underside_eV": 5.038, "vacuum_level_change_on_adding_sheet_eV": 0.186, "rigid_work_of_separation_J_per_m2": 4.0, "spacing_between_outer_planes_A": 2.103}, "cells": [{"contact_thickness": "4 planes", "contact_strains": [0.0297, -0.0229], "area_A2": 98.95, "weight": 0.5, "values": {"electron_barrier_eV": 1.293, "hole_barrier_eV": 0.952, "work_function_of_slab_underside_eV": 5.049, "vacuum_level_change_on_adding_sheet_eV": 0.147, "rigid_work_of_separation_J_per_m2": 3.837, "spacing_between_outer_planes_A": 2.117}, "largest_force_eV_per_A": 0.03, "structure_from_learned_potential": {"cell_A": [[5.642, 5.847, 0.0], [-11.283, 5.847, 0.0], [0.0, 0.0, 25.157]], "symbols": ["Se", "Se", "Pd", "Pd", "Se", "Se", "Se", "Se", "Pd", "Pd", "Se", "Se", "Se", "Se", "Pd", "Pd", "Se", "Se", "Re", "Re", "Re", "Re", "Re", "Re", "Re", "Re", "Re", "Re", "Re", "Re", "Re", "Re", "Re", "Re", "Re", "Re", "Re", "Re", "Re", "Re", "Re", "Re", "Re", "Re", "Re", "Re", "Re", "Re", "Re", "Re", "Re", "Re", "Re", "Re", "Re", "Re", "Re", "Re", "Re", "Re", "Re", "Re", "Re", "Re", "Re", "Re", "Re", "Re", "Re", "Re", "Re", "Re", "Re", "Re", "Re", "Re", "Re", "Re"], "positions_A": [[-11.298, 13.88, 17.286], [-10.158, 16.843, 17.94], [-9.208, 14.904, 16.59], [-5.758, 17.684, 15.872], [-8.284, 18.348, 15.427], [-7.094, 15.52, 15.55], [-4.832, 7.602, 17.517], [-4.026, 11.568, 18.157], [-3.745, 9.436, 15.9], [-0.125, 11.801, 15.955], [-2.601, 12.63, 15.51], [-1.315, 9.562, 15.789], [-4.702, 13.819, 17.982], [-3.833, 16.941, 17.166], [-3.551, 14.884, 15.943], [-0.272, 17.962, 16.679], [-2.499, 18.594, 15.997], [-0.509, 15.831, 15.552], [-0.049, 0.014, 13.559], [1.834, 1.953, 13.521], [-0.712, 2.642, 13.514], [-3.431, 3.488, 13.54], [-5.991, 4.305, 13.548], [-8.721, 5.12, 13.589], [3.649, 3.884, 13.564], [1.135, 4.658, 13.58], [-1.504, 5.431, 13.577], [-4.22, 6.238, 13.552], [-6.743, 6.964, 13.526], [2.956, 6.637, 13.521], [0.353, 7.4, 13.488], [-2.289, 8.303, 13.651], [-4.917, 8.954, 13.482], [-1.128, 1.169, 11.404], [0.752, 3.118, 11.404], [-1.88, 3.898, 11.404], [-4.513, 4.677, 11.404], [-7.146, 5.457, 11.404], [-9.779, 6.236, 11.404], [2.633, 5.067, 11.404], [0.0, 5.847, 11.404], [-2.633, 6.626, 11.404], [-5.266, 7.406, 11.404], [-7.898, 8.185, 11.404], [-3.761, 1.949, 11.404], [-0.752, 8.575, 11.404], [-3.385, 9.354, 11.404], [-6.018, 10.134, 11.404], [0.0, 0.0, 9.114], [1.88, 1.949, 9.114], [-0.752, 2.728, 9.114], [-3.385, 3.508, 9.114], [-6.018, 4.288, 9.114], [-8.65, 5.067, 9.114], [3.761, 3.898, 9.114], [1.128, 4.677, 9.114], [-1.504, 5.457, 9.114], [-4.137, 6.236, 9.114], [-6.77, 7.016, 9.114], [3.009, 6.626, 9.114], [0.376, 7.406, 9.114], [-2.257, 8.185, 9.114], [-4.889, 8.965, 9.114], [-1.128, 1.169, 7.0], [0.752, 3.118, 7.0], [-1.88, 3.898, 7.0], [-4.513, 4.677, 7.0], [-7.146, 5.457, 7.0], [-9.779, 6.236, 7.0], [2.633, 5.067, 7.0], [0.0, 5.847, 7.0], [-2.633, 6.626, 7.0], [-5.266, 7.406, 7.0], [-7.898, 8.185, 7.0], [-3.761, 1.949, 7.0], [-0.752, 8.575, 7.0], [-3.385, 9.354, 7.0], [-6.018, 10.134, 7.0]]}, "structure_after_dft": {"cell_A": [[5.642, 5.847, 0.0], [-11.283, 5.847, 0.0], [0.0, 0.0, 25.157]], "symbols": ["Se", "Se", "Pd", "Pd", "Se", "Se", "Se", "Se", "Pd", "Pd", "Se", "Se", "Se", "Se", "Pd", "Pd", "Se", "Se", "Re", "Re", "Re", "Re", "Re", "Re", "Re", "Re", "Re", "Re", "Re", "Re", "Re", "Re", "Re", "Re", "Re", "Re", "Re", "Re", "Re", "Re", "Re", "Re", "Re", "Re", "Re", "Re", "Re", "Re", "Re", "Re", "Re", "Re", "Re", "Re", "Re", "Re", "Re", "Re", "Re", "Re", "Re", "Re", "Re", "Re", "Re", "Re", "Re", "Re", "Re", "Re", "Re", "Re", "Re", "Re", "Re", "Re", "Re", "Re"], "positions_A": [[-11.092, 13.764, 17.022], [-10.162, 16.898, 18.043], [-9.046, 15.02, 16.597], [-5.266, 17.48, 15.806], [-8.393, 18.329, 15.433], [-6.856, 15.6, 15.605], [-4.926, 7.533, 17.603], [-3.916, 11.484, 18.124], [-3.716, 9.62, 15.933], [0.072, 11.695, 15.885], [-2.523, 12.665, 15.517], [-1.267, 9.487, 15.736], [-4.624, 13.725, 17.936], [-3.48, 16.939, 17.42], [-3.501, 14.963, 15.972], [-0.048, 17.937, 16.455], [-2.343, 18.656, 16.013], [-0.53, 15.711, 15.585], [-0.037, 0.001, 13.506], [1.858, 1.956, 13.508], [-0.711, 2.646, 13.516], [-3.423, 3.508, 13.504], [-5.99, 4.311, 13.502], [-8.719, 5.133, 13.578], [3.654, 3.905, 13.56], [1.158, 4.625, 13.496], [-1.476, 5.448, 13.646], [-4.21, 6.245, 13.489], [-6.741, 6.958, 13.516], [2.948, 6.657, 13.526], [0.358, 7.387, 13.462], [-2.321, 8.31, 13.674], [-4.901, 8.961, 13.48], [-1.128, 1.169, 11.417], [0.752, 3.118, 11.417], [-1.88, 3.898, 11.417], [-4.513, 4.677, 11.417], [-7.146, 5.457, 11.417], [-9.779, 6.236, 11.417], [2.633, 5.067, 11.417], [0.0, 5.847, 11.417], [-2.633, 6.626, 11.417], [-5.266, 7.406, 11.417], [-7.898, 8.185, 11.417], [-3.761, 1.949, 11.417], [-0.752, 8.575, 11.417], [-3.385, 9.354, 11.417], [-6.018, 10.134, 11.417], [0.0, 0.0, 9.096], [1.88, 1.949, 9.096], [-0.752, 2.728, 9.096], [-3.385, 3.508, 9.096], [-6.018, 4.288, 9.096], [-8.65, 5.067, 9.096], [3.761, 3.898, 9.096], [1.128, 4.677, 9.096], [-1.504, 5.457, 9.096], [-4.137, 6.236, 9.096], [-6.77, 7.016, 9.096], [3.009, 6.626, 9.096], [0.376, 7.406, 9.096], [-2.257, 8.185, 9.096], [-4.889, 8.965, 9.096], [-1.128, 1.169, 7.017], [0.752, 3.118, 7.017], [-1.88, 3.898, 7.017], [-4.513, 4.677, 7.017], [-7.146, 5.457, 7.017], [-9.779, 6.236, 7.017], [2.633, 5.067, 7.017], [0.0, 5.847, 7.017], [-2.633, 6.626, 7.017], [-5.266, 7.406, 7.017], [-7.898, 8.185, 7.017], [-3.761, 1.949, 7.017], [-0.752, 8.575, 7.017], [-3.385, 9.354, 7.017], [-6.018, 10.134, 7.017]]}}, {"contact_thickness": "5 planes", "contact_strains": [0.0297, -0.0229], "area_A2": 98.95, "weight": 0.5, "values": {"electron_barrier_eV": 1.319, "hole_barrier_eV": 0.926, "work_function_of_slab_underside_eV": 5.027, "vacuum_level_change_on_adding_sheet_eV": 0.225, "rigid_work_of_separation_J_per_m2": 4.163, "spacing_between_outer_planes_A": 2.09}, "largest_force_eV_per_A": 0.01, "structure_from_learned_potential": {"cell_A": [[5.642, 5.847, 0.0], [-11.283, 5.847, 0.0], [0.0, 0.0, 27.422]], "symbols": ["Se", "Se", "Pd", "Pd", "Se", "Se", "Se", "Se", "Pd", "Pd", "Se", "Se", "Se", "Se", "Pd", "Pd", "Se", "Se", "Re", "Re", "Re", "Re", "Re", "Re", "Re", "Re", "Re", "Re", "Re", "Re", "Re", "Re", "Re", "Re", "Re", "Re", "Re", "Re", "Re", "Re", "Re", "Re", "Re", "Re", "Re", "Re", "Re", "Re", "Re", "Re", "Re", "Re", "Re", "Re", "Re", "Re", "Re", "Re", "Re", "Re", "Re", "Re", "Re", "Re", "Re", "Re", "Re", "Re", "Re", "Re", "Re", "Re", "Re", "Re", "Re", "Re", "Re", "Re", "Re", "Re", "Re", "Re", "Re", "Re", "Re", "Re", "Re", "Re", "Re", "Re", "Re", "Re", "Re"], "positions_A": [[-13.929, 14.654, 19.52], [-12.784, 17.625, 20.178], [-11.838, 15.683, 18.829], [-8.372, 18.46, 18.099], [-10.92, 19.127, 17.654], [-9.73, 16.302, 17.782], [-7.464, 8.378, 19.755], [-6.664, 12.381, 20.422], [-6.373, 10.202, 18.127], [-2.754, 12.578, 18.19], [-5.236, 13.407, 17.748], [-3.942, 10.34, 18.03], [-7.352, 14.618, 20.216], [-6.454, 17.721, 19.409], [-6.184, 15.667, 18.177], [-2.896, 18.748, 18.909], [-5.127, 19.374, 18.234], [-3.135, 16.615, 17.784], [-0.073, 0.052, 15.825], [1.906, 1.898, 15.762], [-0.801, 2.734, 15.757], [-3.345, 3.418, 15.749], [-6.065, 4.266, 15.775], [-8.622, 5.084, 15.785], [3.733, 3.885, 15.716], [1.014, 4.663, 15.799], [-1.498, 5.437, 15.818], [-4.135, 6.211, 15.811], [-6.858, 7.018, 15.786], [2.96, 6.642, 15.794], [0.321, 7.417, 15.755], [-2.28, 8.18, 15.723], [-4.923, 9.086, 15.885], [-1.128, 1.169, 13.631], [0.752, 3.118, 13.631], [-1.88, 3.898, 13.631], [-4.513, 4.677, 13.631], [-7.146, 5.457, 13.631], [-9.779, 6.236, 13.631], [2.633, 5.067, 13.631], [0.0, 5.847, 13.631], [-2.633, 6.626, 13.631], [-5.266, 7.406, 13.631], [-7.898, 8.185, 13.631], [-3.761, 1.949, 13.631], [-0.752, 8.575, 13.631], [-3.385, 9.354, 13.631], [-6.018, 10.134, 13.631], [0.0, 0.0, 11.384], [1.88, 1.949, 11.384], [-0.752, 2.728, 11.384], [-3.385, 3.508, 11.384], [-6.018, 4.288, 11.384], [-8.65, 5.067, 11.384], [3.761, 3.898, 11.384], [1.128, 4.677, 11.384], [-1.504, 5.457, 11.384], [-4.137, 6.236, 11.384], [-6.77, 7.016, 11.384], [3.009, 6.626, 11.384], [0.376, 7.406, 11.384], [-2.257, 8.185, 11.384], [-4.889, 8.965, 11.384], [-1.128, 1.169, 9.117], [0.752, 3.118, 9.117], [-1.88, 3.898, 9.117], [-4.513, 4.677, 9.117], [-7.146, 5.457, 9.117], [-9.779, 6.236, 9.117], [2.633, 5.067, 9.117], [0.0, 5.847, 9.117], [-2.633, 6.626, 9.117], [-5.266, 7.406, 9.117], [-7.898, 8.185, 9.117], [-3.761, 1.949, 9.117], [-0.752, 8.575, 9.117], [-3.385, 9.354, 9.117], [-6.018, 10.134, 9.117], [0.0, 0.0, 7.0], [1.88, 1.949, 7.0], [-0.752, 2.728, 7.0], [-3.385, 3.508, 7.0], [-6.018, 4.288, 7.0], [-8.65, 5.067, 7.0], [3.761, 3.898, 7.0], [1.128, 4.677, 7.0], [-1.504, 5.457, 7.0], [-4.137, 6.236, 7.0], [-6.77, 7.016, 7.0], [3.009, 6.626, 7.0], [0.376, 7.406, 7.0], [-2.257, 8.185, 7.0], [-4.889, 8.965, 7.0]]}, "structure_after_dft": {"cell_A": [[5.642, 5.847, 0.0], [-11.283, 5.847, 0.0], [0.0, 0.0, 27.422]], "symbols": ["Se", "Se", "Pd", "Pd", "Se", "Se", "Se", "Se", "Pd", "Pd", "Se", "Se", "Se", "Se", "Pd", "Pd", "Se", "Se", "Re", "Re", "Re", "Re", "Re", "Re", "Re", "Re", "Re", "Re", "Re", "Re", "Re", "Re", "Re", "Re", "Re", "Re", "Re", "Re", "Re", "Re", "Re", "Re", "Re", "Re", "Re", "Re", "Re", "Re", "Re", "Re", "Re", "Re", "Re", "Re", "Re", "Re", "Re", "Re", "Re", "Re", "Re", "Re", "Re", "Re", "Re", "Re", "Re", "Re", "Re", "Re", "Re", "Re", "Re", "Re", "Re", "Re", "Re", "Re", "Re", "Re", "Re", "Re", "Re", "Re", "Re", "Re", "Re", "Re", "Re", "Re", "Re", "Re", "Re"], "positions_A": [[-13.996, 14.518, 19.423], [-12.763, 17.894, 20.343], [-12.068, 15.779, 18.556], [-7.879, 18.378, 17.966], [-11.05, 19.158, 17.639], [-9.785, 16.44, 17.778], [-7.73, 8.419, 19.785], [-7.429, 12.742, 20.392], [-6.447, 10.047, 18.137], [-2.478, 12.378, 18.11], [-5.224, 13.4, 17.809], [-3.999, 10.302, 18.045], [-7.537, 15.029, 20.198], [-6.089, 17.73, 19.673], [-6.22, 15.821, 18.17], [-2.575, 19.583, 18.138], [-5.128, 19.505, 18.302], [-3.099, 16.796, 17.702], [-0.062, 0.029, 15.852], [1.893, 1.888, 15.806], [-0.823, 2.709, 15.833], [-3.343, 3.42, 15.808], [-6.05, 4.283, 15.786], [-8.614, 5.072, 15.79], [3.715, 3.877, 15.719], [0.99, 4.669, 15.781], [-1.467, 5.386, 15.787], [-4.096, 6.278, 15.849], [-6.869, 7.012, 15.733], [2.966, 6.635, 15.733], [0.295, 7.433, 15.777], [-2.26, 8.213, 15.723], [-4.954, 9.103, 15.865], [-1.128, 1.169, 13.62], [0.752, 3.118, 13.62], [-1.88, 3.898, 13.62], [-4.513, 4.677, 13.62], [-7.146, 5.457, 13.62], [-9.779, 6.236, 13.62], [2.633, 5.067, 13.62], [0.0, 5.847, 13.62], [-2.633, 6.626, 13.62], [-5.266, 7.406, 13.62], [-7.898, 8.185, 13.62], [-3.761, 1.949, 13.62], [-0.752, 8.575, 13.62], [-3.385, 9.354, 13.62], [-6.018, 10.134, 13.62], [0.0, 0.0, 11.399], [1.88, 1.949, 11.399], [-0.752, 2.728, 11.399], [-3.385, 3.508, 11.399], [-6.018, 4.288, 11.399], [-8.65, 5.067, 11.399], [3.761, 3.898, 11.399], [1.128, 4.677, 11.399], [-1.504, 5.457, 11.399], [-4.137, 6.236, 11.399], [-6.77, 7.016, 11.399], [3.009, 6.626, 11.399], [0.376, 7.406, 11.399], [-2.257, 8.185, 11.399], [-4.889, 8.965, 11.399], [-1.128, 1.169, 9.129], [0.752, 3.118, 9.129], [-1.88, 3.898, 9.129], [-4.513, 4.677, 9.129], [-7.146, 5.457, 9.129], [-9.779, 6.236, 9.129], [2.633, 5.067, 9.129], [0.0, 5.847, 9.129], [-2.633, 6.626, 9.129], [-5.266, 7.406, 9.129], [-7.898, 8.185, 9.129], [-3.761, 1.949, 9.129], [-0.752, 8.575, 9.129], [-3.385, 9.354, 9.129], [-6.018, 10.134, 9.129], [0.0, 0.0, 7.03], [1.88, 1.949, 7.03], [-0.752, 2.728, 7.03], [-3.385, 3.508, 7.03], [-6.018, 4.288, 7.03], [-8.65, 5.067, 7.03], [3.761, 3.898, 7.03], [1.128, 4.677, 7.03], [-1.504, 5.457, 7.03], [-4.137, 6.236, 7.03], [-6.77, 7.016, 7.03], [3.009, 6.626, 7.03], [0.376, 7.406, 7.03], [-2.257, 8.185, 7.03], [-4.889, 8.965, 7.03]]}}], "notes_on_the_results": {"notes": ["in the first cell, the atoms of the sheet's lowest plane lie from 1.90 to 2.48 Å over the contact's top plane, and the barriers are means over places that differ by up to 0.11 eV", "in the second cell, the atoms of the sheet's lowest plane lie from 1.85 to 2.51 Å over the contact's top plane, and the barriers are means over places that differ by up to 0.21 eV", "a bond in the sheet has changed by over 10%, so the barriers only say where the free sheet's edges would lie"]}, "run_times": ["starting structure from the learned potential PET-MAD, 2 runs (78 to 93 atoms): 62 to 64 s each on 16 vCPUs (AMD EPYC, Intel Xeon).", "r²SCAN+rVV10 relaxation in our DFT code, 3 runs (78 to 93 atoms): 1,244 to 5,725 s each on 16 vCPUs (AMD EPYC, Intel Xeon).", "r²SCAN+rVV10 single point in our DFT code, 2 runs (78 to 93 atoms): 127 to 358 s each on 60 vCPUs (AMD EPYC).", "r²SCAN+rVV10 single points on the whole and its two parts in our DFT code, 2 runs (78 to 93 atoms): 363 to 874 s each on 16 vCPUs (AMD EPYC, Intel Xeon)."]}